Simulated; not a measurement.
{"formula": "Zr3Ni4Ge2", "space_group": "P-62m", "property": "plasma frequency and Fermi velocity", "method": {"name": "r²SCAN", "program": "The DFT code and BoltzTraP2 26.3.1", "known_error": "In our tests on 28 metals, its plasma frequencies missed the measured ones by 13% in the median and were mostly too high, most of all in the magnets Fe and FeSn, at 1.7 and 2.6 times the measured."}, "notes": ["BoltzTraP2 interpolated the bands from 904 irreducible k-points. The sums over the Fermi surface are at 300 K, without spin–orbit coupling, averaged over magnetic domains. The plasma frequency is Drude's, unscreened. All electrons are taken to have one mean free path λ, which isn't calculated. Correlations that make electrons heavier are left out.", "These are the figures of the magnetic order that is given, and can change much with that order."], "caution": "The crystal's structure or ground state is in some doubt; see the notes after the results.", "values": {"plasma_frequency_eV": 2.53, "rms_fermi_velocity_1e5_m_per_s": 2.22, "resistivity_times_mean_free_path_1e-16_ohm_m2": 18.9, "lowest_plasma_frequency_eV": 1.6, "highest_plasma_frequency_eV": 3.74, "resistivity_times_mean_free_path_along_best_axis_1e-16_ohm_m2": 8.95, "resistivity_times_mean_free_path_along_worst_axis_1e-16_ohm_m2": 42.3}, "structure": {"cell": {"a": 6.369, "c": 3.893}, "sites": [["Zr", "3f", 0.39, 0, 0], ["Ni", "1a", 0, 0, 0], ["Ni", "3g", 0.7664, 0, 0.5], ["Ge", "2d", "1/3", "2/3", 0.5]], "relaxed_in": "r²SCAN", "starting_structure": "a calculated one from the Alexandria database"}, "ground_state": {"method": "r²SCAN", "program": "dft", "energy_above_hull_meV_per_atom": 68, "magnetic_order": "antiferromagnetic", "kind_of_order_is_decided_in_this_method": false}, "notes_on_the_results": {"notes": ["The plasma frequency is 1.60 eV in the ab plane and 3.74 along c, with a root mean square of 2.53. On their own k-mesh, these sums have 0.75 states per eV and atom at the Fermi level.", "The resistivity times λ is 42.3 × 10⁻¹⁶ Ω m² in the ab plane and 8.95 along c, with a harmonic mean of 18.9.", "The remaining notes are on the crystal's structure and ground state.", "The magnetic order is undecided, since the lowest states are too close to rank with confidence. DFT often gives a metal weak moments that the real one lacks, so this one's may not be real."]}, "run_times": {"this_property": ["r²SCAN single point with band energies, 9 runs (18 atoms, 416 k-points, spin-polarised): from 71 s (bands at 60 k-points) to 3.4 min (bands at 320 k-points) on 16 vCPUs (AMD EPYC), summing to 22 min.", "BoltzTraP2, band interpolation and Boltzmann transport, 4 runs (18 atoms, 20 bands): from 5 s (60 irreducible k-points) to 11 s (904 irreducible k-points) on 4 vCPUs (AMD EPYC), summing to 29 s.", "Together these used 5.8 vCPU-hours."]}}